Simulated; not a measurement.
{"formula": "SrNi3P3", "space_group": "Pm-3n", "property": "relaxed structure and formation energy", "method": {"name": "r²SCAN", "program": "dft", "known_error": "On compounds other than oxides and halides in our tests, it missed measured formation enthalpies by 0.06 eV per atom and volumes by 1.6% on average. Its competing phases and elements may have used any of our builds. Put on one zero, their energies agreed within 0.13 meV per atom in nine of ten, but about one magnetic run in fifty ended in another state."}, "notes": ["A learned potential took the relaxation's first steps, and DFT finished it. No distortion of lower symmetry was looked for, except any that an order of spins or orbitals brings, so the crystal may be unstable against one.", "The hull is built from a list of measured and predicted phases of these elements, in the same method. Most of those were relaxed by a learned potential and then loosely by DFT, which in a few left the potential's cell as it was.", "In our tests the cohesive energies of 22 transition metals missed by 0.4 eV per atom on average, and a compound carries its elements' errors in proportion.", "The states at the Fermi level are averaged over about 0.1 eV.", "The formation energy is relative to fcc Sr (ferromagnetic in r²SCAN, unlike the real metal; the moments lower that metal by about 8 meV per Sr atom), ferromagnetic fcc Ni and black P (measured enthalpies usually start from red P or else from white P, which lies higher).", "Our list of phases has no other structure of this formula, so none was compared."], "structure": {"cell": {"a": 6.171}, "sites": [["Sr", "2a", 0, 0, 0], ["Ni", "6c", 0.25, 0, 0.5], ["P", "6d", 0.25, 0.5, 0]], "relaxed_in": "r²SCAN", "before_relaxation": {"source": "a calculated one from the Alexandria database", "space_group": "Pm-3n", "cell": {"a": 6.215}, "sites": [["Sr", "2a", 0, 0, 0], ["Ni", "6c", 0.25, 0, 0.5], ["P", "6d", 0.25, 0.5, 0]]}}, "values": {"formation_energy_eV_per_atom": -0.683, "energy_above_hull_meV_per_atom": 97, "cohesive_energy_eV_per_atom": 4.38, "band_gap_eV": 0.0, "states_at_fermi_level_per_eV_per_atom": 0.6, "unenhanced_sommerfeld_coefficient_mJ_per_K2_per_mol_of_atoms": 1.41, "density_g_per_cm3": 5.04, "volume_Å3_per_atom": 16.78, "magnetic_order": "none", "dimensions_of_bonding": 3, "is_polar": false, "nearest_neighbours_Å": {"Ni–P": 2.18, "Sr–Ni": 3.45}, "neighbours": {"Sr": "12 Ni at 3.45 Å and 12 P at 3.45 Å [SrP₁₂ icosahedron]", "Ni": "4 P at 2.18 Å, 2 Ni at 3.09 Å and 4 Sr at 3.45 Å [NiP₄ tetrahedron, angles 90 to 120°]", "P": "4 Ni at 2.18 Å and 4 Sr at 3.45 Å"}, "lowest_mixture_of_other_formulas": [{"formula": "SrNi9P5", "space_group": "P6_3/mmc", "share_of_atoms": 0.6, "formation_energy_eV_per_atom": -0.701, "structure_is_from": "the Materials Project"}, {"formula": "SrNi2P4", "space_group": "Fddd", "share_of_atoms": 0.24, "formation_energy_eV_per_atom": -0.732, "structure_is_from": "the Materials Project"}, {"formula": "Sr3P4", "space_group": "Fdd2", "share_of_atoms": 0.16, "formation_energy_eV_per_atom": -1.147, "structure_is_from": "the Materials Project"}], "energy_above_that_mixture_meV_per_atom": 97}, "notes_on_the_results": {"notes": ["Through its 12 P, Sr shares faces with 8 Sr and 12 Ni, edges with 6 Sr, and corners with 12 Ni. Through its 4 P, Ni shares faces with 4 Sr, edges with 2 Ni, and corners with 4 Sr and 8 Ni (Ni–P–Ni 120°).", "No lower state came from starting with parallel or opposed spins."]}, "run_times": {"relaxation_and_ground_state": ["The learned potential PET-OMat, first guess at the structure, which DFT may not use (14 atoms): 7 s on 4 vCPUs (AMD EPYC).", "r²SCAN single point, 8 runs (14 atoms): from 14 s to 31 s (both of those: 128 k-points, spin-polarised, light settings) on 4 vCPUs (Intel Xeon), summing to 3.0 min.", "r²SCAN single point, 3 runs (28 atoms, spin-polarised, light settings): from 12 s (64 k-points) to 14 s (4×4×4 k-mesh) on 16 vCPUs, summing to 39 s.", "r²SCAN relaxation (14 atoms, 256 k-points, 4 steps): 11 s on 16 vCPUs (Intel Xeon).", "r²SCAN single point with band energies, 2 runs (14 atoms, 256 k-points, bands at 44 k-points): 19 to 43 s each on 4 vCPUs (Intel Xeon).", "Together these used 30 vCPU-minutes."]}}